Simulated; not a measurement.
{"formula": "CdI2", "space_group": "P3m1", "property": "quasiparticle band gap", "method": {"name": "G₀W₀ from r²SCAN with the DFT code's correction for the incomplete basis, without phonons or spin–orbit coupling, but for the values that name the coupling", "program": "The DFT code, with the basis correction from", "known_error": "In our tests on 12 compounds of Cd, G₀W₀ from r²SCAN with the basis correction and the self-energy's diagonal alone missed 12 measured band gaps by 0.1 eV on average (by 4% in the median) and by 0.3 at worst, and was too wide in 5 and too narrow in 7. Spin–orbit coupling was included in those tests. No compound in those tests contains I, or has a measured gap over 2.58 eV, so the error may be larger here."}, "notes": ["For the gap with spin–orbit coupling, each band edge is moved as the coupling moves it in r²SCAN.", "Excitons absorb light below this gap: in our calculations on halides by 0.1 eV in a network with a narrow gap, as in PbI₂, and by 0.5 to 2.3 eV where the gap is wide or the complexes are separate, as in NaCl, LiF and Cs₂TiBr₆.", "Coordinates of k are in the reciprocal axes of the conventional cell."], "structure": {"cell": {"a": 4.247, "c": 20.684}, "sites": [["Cd", "1a", 0, 0, 0], ["Cd", "1a", 0, 0, 0.3334], ["Cd", "1b", "1/3", "2/3", 0.6666], ["I", "1a", 0, 0, 0.5835], ["I", "1b", "1/3", "2/3", 0.2503], ["I", "1b", "1/3", "2/3", 0.9169], ["I", "1c", "2/3", "1/3", 0.0832], ["I", "1c", "2/3", "1/3", 0.4165], ["I", "1c", "2/3", "1/3", 0.7498]], "relaxed_in": "r²SCAN+rVV10", "starting_structure": "a calculated one from the Materials Project"}, "values": {"band_gap_eV": 3.9, "gap_type": "indirect", "valence_top_at": "near k = (0, 0.11, 0.24)", "conduction_bottom_at": "L", "least_direct_gap_eV": 4.11, "least_direct_gap_at": "Γ", "numerical_error_eV": 0.25, "quasiparticle_weight_at_valence_top": 0.78, "quasiparticle_weight_at_conduction_bottom": 0.81, "gap_between_the_same_states_in_r²SCAN_eV": 2.7, "gap_between_the_same_states_with_bare_exchange_eV": 8.9, "band_gap_with_spin_orbit_eV": 3.6, "valence_top_with_spin_orbit_at": "A", "least_direct_gap_with_spin_orbit_eV": 3.79}, "measured": ["Measured on CdI2 (hexagonal): band gap 3.47 eV.", "Measured on CdI2 (phase not stated): band gap 3.48 eV.", "Measured on CdI2 (phase not stated): band gap 3.1 eV (bulk).", "Measured on CdI2 (P63mc): smallest direct gap 3.8 eV (at an unstated temperature, by optical reflectivity, on a single crystal)."], "ground_state": {"method": "r²SCAN+rVV10", "program": "dft", "energy_above_hull_meV_per_atom": 0, "band_gap_eV": 2.67, "band_gap_with_spin_orbit_eV": 2.37, "magnetic_order": "none"}, "notes_on_the_results": {"notes": ["G₀W₀ starts from r²SCAN without rVV10, whose gap on this structure is 2.70 eV.", "On 25 k-points, with the screening and the empty bands cut off at 100 eV, G₀W₀'s gap is an unconverged 3.70 eV between the final edge states. Extrapolating the mesh, from 9 and 25 points, changes that by +0.05 eV. The DFT code's own correction for the incomplete basis, taken from two further runs on that finer mesh, one without it and one with it and with the program's own choice of bands and screening cutoff, changes it by +0.15 eV. An edge lies between the mesh's points, where the correction is interpolated. The numerical error is about ±0.25 eV, mostly from the basis. The basis's share of that error isn't measured for this crystal, but is taken as 40% of the correction, and at least 0.25 eV.", "The compact d levels of Cd converge very slowly with the basis in GW, so where they form a band edge, the gap rests on the DFT code's correction for that basis, and may be off by a few tenths of an eV. Its accuracy isn't established for Cd, where the error may be larger.", "As is usual, this G₀W₀ takes only the self-energy's diagonal, and linearises the quasiparticle equation. The weights Z are from the runs without the basis correction.", "The DFT code gives the quasiparticle levels and their correction for the basis, and our own scripts extrapolate them in k-points and interpolate them onto a denser mesh of k-points."]}, "run_times": {"this_property": ["G₀W₀@r²SCAN quasiparticle energies with their ground state (9 atoms, 9 k-points, 815 bands, 100 eV screening cutoff): 62 s on 4 vCPUs (Intel Xeon).", "G₀W₀@r²SCAN quasiparticle energies with their ground state (9 atoms, 25 k-points, 815 bands, 100 eV screening cutoff): 57 s on 16 vCPUs (Intel Xeon).", "r²SCAN+rVV10 single point with band energies, 2 runs (9 atoms, 36 k-points, bands at 2 k-points): 11 to 16 s each on 4 vCPUs (Intel Xeon).", "G₀W₀@r²SCAN quasiparticle energies without the basis correction, with their ground state (9 atoms, 25 k-points, 815 bands, 100 eV screening cutoff): 77 s on 4 vCPUs (Intel Xeon).", "G₀W₀@r²SCAN quasiparticle energies with the basis correction, with their ground state (9 atoms, 25 k-points, 497 bands, 100 eV screening cutoff): 70 s on 4 vCPUs (Intel Xeon).", "r²SCAN single point, 2 runs (9 atoms): 12 s (36 k-points) and 24 s (162 k-points) on 4 vCPUs (AMD EPYC).", "r²SCAN single point with band energies, 3 runs (9 atoms, 36 k-points): from 15 s (bands at 22 k-points) to 26 s (bands at 30 k-points) on 4 vCPUs (AMD EPYC), summing to 63 s.", "r²SCAN+SOC single point with band energies (9 atoms, 36 k-points, with a search for the band edges over many further k-points): 20 s on 16 vCPUs (Intel Xeon).", "r²SCAN single point with band energies (9 atoms, 36 k-points, bands at 1 k-point): 11 s on 4 vCPUs (Intel Xeon).", "Together these used 44 vCPU-minutes."]}}